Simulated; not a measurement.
{"formula": "BiCdSe2I", "space_group": "C2/m", "property": "Bader charges", "method": {"name": "r²SCAN+rVV10, with Bader's analysis of the density", "program": "our DFT code", "known_error": "In our tests on over 100 crystals, our DFT code's and VASP's mean charges of an element differed by 0.01 e in the median, and by about 0.3 e at most, in perchlorates, where our DFT code's match a calculation with all the electrons."}, "notes": ["A Bader charge is not an oxidation state: in a salt it's usually smaller, and in an alloy it also counts how the atoms share the space.", "Our own script averages the atoms' charges, and gives any maximum of the density on a bond between two like atoms of a non-metal or metalloid to those atoms.", "The values leave out spin–orbit coupling.", "The remaining notes are on the crystal's structure and ground state.", "Without spin–orbit coupling, the gap in r²SCAN+rVV10 of a compound of Pb, Bi or Po can be far wider than the real one, as it is in PbTe and Bi₂Te₃.", "With spin–orbit coupling a gap in r²SCAN+rVV10 is usually too narrow, so it needn't be nearer the real one than the gap without."], "structure": {"cell": {"a": 13.636, "b": 4.193, "c": 10.19, "beta": 91.44}, "sites": [["Bi", "4i", 0.2846, 0, 0.1874], ["Cd", "2a", 0, 0, 0], ["Cd", "2c", 0, 0, 0.5], ["Se", "4i", 0.0795, 0, 0.7582], ["Se", "4i", 0.3578, 0, 0.9419], ["I", "4i", 0.3602, 0, 0.5754]], "relaxed_in": "r²SCAN+rVV10", "starting_structure": "a calculated one from the Materials Project"}, "values": {"mean_charges_e": {"Bi": 1.13, "Cd": 0.89, "Se": -0.76, "I": -0.5}, "mean_basin_volumes_Å3": {"Bi": 25.4, "Cd": 18.2, "Se": 30.4, "I": 41.2}}, "ground_state": {"method": "r²SCAN+rVV10", "program": "our DFT code", "energy_above_hull_meV_per_atom": 3, "magnetic_order": "none"}, "run_times": {"this_property": ["Our DFT code, r²SCAN+rVV10 single point with Bader charges (10 atoms, 144 k-points): 12 s on 16 vCPUs (AMD EPYC)."]}}